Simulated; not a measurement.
{"formula": "TiRh6Ge", "space_group": "P4/mmm", "property": "optical response and colour of a metal", "method": {"name": "r²SCAN", "program": "dft", "known_error": "In our tests on 21 metals, its reflectance near 633 nm missed the measured one by 4 percentage points in the median, but by 19 to 28 in copper, TiN and AuAl₂, and in an earlier test by 38 in VN."}, "notes": ["The spectrum is that of independent particles, without local fields or spin–orbit coupling. The free electrons' damping isn't calculated, but taken as 0.1 eV. The transitions between bands are smeared by 0.1 eV, and their lifetimes, which would smooth peaks and dips, are left out.", "A reflectance is a flat surface's at normal incidence, and the colour is that of its mirror reflection in daylight. They and ε are means over polarisations. The film is free-standing and has that mean ε, and the sunlight is AM1.5G. The sphere is far smaller than the wavelength, and a value for a range is a mean over photon energy.", "The lowest plasmon is taken as the first energy at which ε₁ rises through zero with an ε₂ under 2, or under 5 if that zero is sharp. The strongest peak of energy loss can lie far higher. Over 8 eV ε₁ often grazes zero, so the plasmon can be many eV wide, and another zero could have counted. Its energy hasn't been tested against measurement."], "structure": {"cell": {"a": 5.406, "c": 3.8}, "sites": [["Ti", "1a", 0, 0, 0], ["Rh", "2f", 0, 0.5, 0], ["Rh", "4k", 0.251, 0.251, 0.5], ["Ge", "1c", 0.5, 0.5, 0]], "relaxed_in": "r²SCAN", "starting_structure": "a calculated one from the Alexandria database"}, "values": {"unscreened_plasma_energy_of_free_electrons_eV": 4.43, "least_unscreened_plasma_energy_over_polarisations_eV": 4.25, "polarisation_of_plasmon_and_onset": "along c", "lowest_plasmon_eV": 23.19, "interband_onset_eV": null, "reflectance_percent": {"450 nm": 69, "550 nm": 67, "633 nm": 67, "650 nm": 66}, "permittivity_at_633_nm": {"ε1": -1.1, "ε2": 48}, "interband_ε2": {"0.5 eV": 59, "0.75 eV": 53, "1 eV": 59, "1.25 eV": 51, "1.5 eV": 48, "2 eV": 47, "3 eV": 24, "5 eV": 7.3}, "plasmonic_quality_−ε1/ε2_at_633_nm": 0.02, "colour_CIELAB": {"L*": 86, "a*": 0, "b*": -1, "C*": 1}, "sunlight_absorbed_by_an_opaque_piece_percent": 33, "daylight_through_a_10_nm_film_percent": 9, "width_of_hyperbolic_range_eV": 0.0, "absorption_of_a_small_sphere_in_water_um2_per_um3": {"400 to 700 nm": 7.5, "700 to 1350 nm": 2.7}, "mean_interband_ε2_from_800_to_2500_nm": 53}, "ground_state": {"method": "r²SCAN", "program": "dft", "energy_above_hull_meV_per_atom": 42, "magnetic_order": "none"}, "notes_on_the_results": {"notes": ["The free electrons' plasma energy is 4.43 eV (4.2 across c and 4.8 along c). The plasmon is given for light polarised along c, where the crystal conducts best. That polarisation's ε₁ first rises through zero at 0.64 eV, but with an ε₂ of 57 that is too damped to count as a plasmon. The lowest zero that is sharp, or has little loss, is the plasmon at 23.19 eV.", "For light polarised along c, the ε₂ of the transitions between bands is already over 1 at 0.3 eV, the lowest energy that is looked at, so no onset is given. A clear window, in which it stays under 1 just above the plasmon, is looked for only where the plasmon lies under 5 eV.", "At 633 nm, depending on the polarisation, it reflects 68% across c and 64% along c, a contrast of 4 points.", "The absorption of a small sphere of it in water has no strong, clear peak between 0.5 and 5 eV, but rises to 70 μm² per μm³ by 5 eV. The sphere's plasmon needs ε₁ near −3.5 and a small ε₂.", "From 1.57 eV to 1.93 eV, ε₁ is negative for one polarisation and positive for another. But to count as hyperbolic it has to be larger in size than ε₂ in both, and no such range is 0.05 eV wide. Within that stretch it comes nearest at 1.76 eV, where ε is 7.2 + 53i across c and −3.8 + 42i along c."]}, "run_times": {"this_property": ["r²SCAN single point with independent-particle optics (8 atoms, 512 k-points, 136 bands, k·p interpolation between the k-points): 1.7 min on 4 vCPUs (AMD EPYC)."]}}